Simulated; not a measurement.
{"material": "perovskite BaTiO₃ with 2 Na for Ba and 1 O vacancy in 8 formula units, in the lowest arrangement found, stress-free", "wanted": "its permittivity, soft modes and gap, as a capacitor's dielectric", "series": ["perovskite ATiO₃ with 2 Na for A and 1 O vacancy in 8 formula units, in the lowest arrangement found, stress-free: A changes", "perovskite BaTiO₃ with 2 M for Ba and 1 O vacancy in 8 formula units, in the lowest arrangement found, stress-free: M changes", "perovskite BaMO₃ with 2 Na for Ba and 1 O vacancy in 8 formula units, in the lowest arrangement found, stress-free: M changes"], "method": "Plane-wave PAW DFT in VASP 6.6.1 (a patched build, r10), at 0 K and without spin, in a neutral periodic cell, Ba₆Na₂Ti₈O₂₃. It has a cutoff of 600 eV, mostly the GW potentials, a correction for Pulay stress, and 8 k-points, moved a quarter of a step off Γ. The learned potential PET-MAD relaxed all 7 distinct arrangements of the added and missing atoms. It then searched for distortions from 188 shaken starts, and PBEsol relaxed its lowest 6 minima and went on from the lowest. The arrangements had two searches, of which the second and longer favoured symmetric ones, and replaced the first only if PBEsol put it 3 meV per formula unit lower. As the cell repeats, its added Na atoms form endless rows of sites under 4 Å apart. Each functional relaxed the atoms and the lattice itself, and went on downhill wherever a vibration at Γ was unstable, alone or with a strain, whose stiffness was taken from the learned potential. So only distortions with this cell's period were tried. Force constants are by central differences: along all 114 directions in PBEsol, and along the soft and polar ones (28 in r²SCAN+rVV10 and 29 in the LDA) in the others, with PBEsol's between the rest. Optical permittivities and Born charges are by perturbation theory, which VASP doesn't have for meta-GGAs. So each permittivity that is labelled r²SCAN+rVV10 has that functional's structure and forces, but PBEsol's optical part and Born charges on that structure. For fields of 1 MV/cm, the atoms are relaxed at fixed strain under the field's forces on their zero-field Born charges, with the symmetry that the field leaves. Gaps are on a finer mesh through Γ. A hybrid's is for the r²SCAN+rVV10 structure, as PBEsol's gap there plus the hybrid's change from it on a coarse mesh. The dielectric-dependent hybrid is PBE0 with its share of exact exchange set to 1 over PBEsol's mean optical permittivity there. In r²SCAN+rVV10 the force on an atom of Na has a numerical ripple as it crosses the real-space grid. That was measured by sliding the whole crystal rigidly, at one k-point, and taken off the force constants, though some of it remains in the structure and in the values in a field. ", "definitions": "Permittivities are relative and at fixed strain, for one domain with classical ions at 0 K, and have no part from moving walls, hopping defects or carriers. a, b and c are the conventional axes of the ideal perovskite structure, as this cell deforms them. Where it shears them, values along a, b and c are along the three perpendicular directions that lie nearest to them. A mean is a third of the trace. A numerical range is for every force constant being 0.1 eV/Å² stiffer or softer, and a permittivity is given as over a value where a direction that carries a dipole is too flat to resolve. The permittivity between two fields is the change in electric displacement over the change in field, each applied to the relaxed cell. An axis's soft mode is the lowest transverse vibration that gives at least a tenth of the ions' permittivity along it, or else the one that gives most. Where several give about a tenth, a slight change in the forces can change which that is. A negative frequency is an imaginary one. A polar distortion is one that allows a polarisation which the ions on their ideal sites wouldn't, and may be only a dopant's off-centring. Shifts are from the nearest ideal sites, less the anions' mean shift. Their polarisation has no part from the electrons, and includes that of the atoms that move around a dopant or vacancy, which isn't ferroelectricity. Space groups hold within 0.012 Å, and coordinations are Hoppe's effective ones. A cell's framework is the bonds of the cations on Ti's sites, up to 1.3 times each one's mean length. The cell counts as its phase while it keeps most of the ideal framework's bonds, gains few others, and keeps roughly its shape, so it may be tilted, distorted, or rebuilt around a dopant.", "known_errors": ["Against measurements, where the first method is judged by marks that were set beforehand. In these checks alone, a cell with any polar distortion counts as having a 1/ε of 0, since none of the measured crystals is ferroelectric.", "1/ε of titanates and KTaO₃ at room temperature, in r²SCAN+rVV10, PBEsol and the LDA: 5 values are off by a mean 46%, 61% and 32%, or with signs −43%, −61% and −12% (mark 20%). That misses. Scored again afterwards, with each polar cell's own permittivity: 5 values are off by a mean 36%, 42% and 32%, or with signs −33%, −41% and −12%.", "1/ε of rutile, titanates and BaZrO₃ under 50 K, in r²SCAN+rVV10, PBEsol and the LDA: 6 values are off by a mean 32%, 49% and 31%, or with signs −27%, −49% and −2.7% (mark 20%). That misses.", "1/ε between undoped oxides or their axes, in r²SCAN+rVV10, PBEsol and the LDA: 20 changes are off by 23%, 24% and 26% of their mean size (mark 50%); the sign is right in 20, 20 and 20 of 20 (mark 80%). That passes. Scored again afterwards, with each polar cell's own permittivity: 20 changes are off by 24%, 26% and 26% of their mean size; the sign is right in 20, 19 and 20 of 20.", "1/ε with doping or alloying, in rutile, perovskites and MgO, where Al in rutile has only a sign, in r²SCAN+rVV10, PBEsol and the LDA: 7 changes are off by 132%, 122% and 136% of their mean size (mark 50%); the sign is right in 8, 5 and 7 of 10 (mark 80%). That misses. Scored again afterwards, with each polar cell's own permittivity: 7 changes are off by 62%, 72% and 63% of their mean size; the sign is right in 8, 6 and 7 of 10.", "Whether a crystal, alloy or strained film is ferroelectric when cold, in r²SCAN+rVV10, PBEsol and the LDA: it's right in 17, 15 and 17 of 19 (mark 80%). That passes.", "SrTiO₃'s permittivity between ±1 MV/cm at room temperature, from a fit that is probably extrapolated, and which of two directions in rutile a field lowers more, in r²SCAN+rVV10, PBEsol and the LDA: 1 value is off by 39%, 54% and 17%, or with signs 39%, 54% and 17% (mark 30%); the sign is right in 1, 1 and 1 of 1 (mark 100%). That misses.", "Undoped oxides' soft modes at room temperature, in r²SCAN+rVV10, PBEsol and the LDA: 11 values are off by a mean 17%, 27% and 15%, or with signs −14%, −27% and −9% (mark 15%). That misses.", "Undoped oxides' lattice constants at room temperature, in r²SCAN+rVV10, PBEsol and the LDA: 12 values are off by a mean 0.2%, 0.3% and 1.2%, or with signs −0.2%, −0.3% and −1.2% (mark 0.5%). That passes.", "Undoped oxides' optical permittivity, which for the first method is PBEsol's on its structure, in r²SCAN+rVV10, PBEsol and the LDA: 7 values are off by a mean 15%, 16% and 15%, or with signs 15%, 16% and 15% (mark 10%). That misses.", "Undoped oxides' gaps, mostly optical ones, in HSE06, the dielectric-dependent hybrid, r²SCAN+rVV10, PBEsol and the LDA: 18 values are off by a mean 8%, 6%, 29%, 42% and 40%, or with signs −2.6%, 3.0%, −29%, −42% and −40% (mark 10%); 11 changes are off by 38%, 20%, 38%, 48% and 43% of their mean size (mark 50%); the sign is right in 10, 11, 10, 9 and 10 of 11 (mark 80%). That passes.", "A ferroelectric cell's permittivity is that of one frozen domain. So a dopant or strain that makes it more polar can lower it here, and yet raise it at room temperature, by bringing the Curie point nearer. No such permittivity has a check against measurements.", "A finer k-mesh moved a soft mode's force constant by up to 0.1 eV/Å² in rutile, anatase and SrTiO₃, which is about 3% of a permittivity of 100, and 30% of one of 1,000. Equivalent axes can differ by as much. Four cases were repeated whole on finer meshes, which moved their gaps by under 1%.", "In the first 63 repeats in Quantum ESPRESSO, with other potentials, PBEsol's 1/ε differed by a median 3%. Soft crystals differed more: KTaO₃'s permittivity was about 330 here and 2,500 there, and BaO's 109 and 75.", "A doped cell is one arrangement, and not an average over them. So the arrangement, and the cell's shape, can decide the sign of a change, and of a trend with the share.", "The learned potential slightly favours polar forms. Of the first 135 cells that were searched again from another seed, two ended lower, by 1 and 4 meV per formula unit. "], "doubts": ["Some of these results are doubtful; see the notes after them."], "static_permittivity_along_a_b_c": {"r²SCAN+rVV10": [291, 64.9, 24.4], "PBEsol": [398, 56.6, 28.6], "LDA": [369, 84.5, 39.7]}, "mean_static_permittivity": {"r²SCAN+rVV10": 127, "PBEsol": 161, "LDA": 164}, "principal_static_permittivities": {"r²SCAN+rVV10": [22.7, 66.6, 291], "PBEsol": [26.2, 59.0, 398], "LDA": [36.6, 87.6, 369]}, "optical_permittivity_along_a_b_c": {"PBEsol on the r²SCAN+rVV10 structure": [6.08, 5.56, 5.42], "PBEsol": [6.12, 5.55, 5.53], "LDA": [6.3, 5.78, 5.85]}, "along a (the most polarisable axis in PBEsol)": {"static_permittivity's_numerical_range": {"r²SCAN+rVV10": [253, 348], "PBEsol": [328, 520], "LDA": [309, 466]}, "permittivity_between_fields_of_±1_MV_per_cm": {"r²SCAN+rVV10": 149, "PBEsol": 159, "LDA": 166}, "polarisation_gained_in_each_field_uC_per_cm2": {"r²SCAN+rVV10": [13.07, 13.07], "PBEsol": [13.99, 13.99], "LDA": [14.6, 14.6]}, "energy_stored_in_each_field_J_per_cm3": {"r²SCAN+rVV10": [4.91, 4.91], "PBEsol": [5.09, 5.09], "LDA": [5.38, 5.38]}}, "soft_mode_along_a_b_c_per_cm": {"r²SCAN+rVV10": [66, 94, 163], "PBEsol": [57, 98, 157], "LDA": [64, 92, 255]}, "its_share_of_the_ions'_permittivity": {"r²SCAN+rVV10": [0.61, 0.14, 0.1], "PBEsol": [0.72, 0.11, 0.11], "LDA": [0.76, 0.33, 0.16]}, "the_cell's_lowest_and_highest_optical_vibration_per_cm": {"PBEsol": [57, 835]}, "gap_eV": {"r²SCAN+rVV10": 2.41, "PBEsol": 2.08, "LDA": 1.99, "HSE06": 3.55, "dielectric-dependent hybrid": 3.62}, "dielectric-dependent_hybrid's_share_of_exact_exchange": 0.176, "space_group": {"r²SCAN+rVV10": "Pm, with a polar distortion", "PBEsol": "Pm, with a polar distortion", "LDA": "Pm, with a polar distortion"}, "a_b_c_A": {"r²SCAN+rVV10": [3.908, 3.969, 4.055], "PBEsol": [3.903, 3.972, 4.022], "LDA": [3.883, 3.929, 3.952]}, "angles_deg": {"r²SCAN+rVV10": [90.2, 90.0, 90.0], "PBEsol": [90.2, 90.0, 90.0], "LDA": [90.1, 90.0, 90.0]}, "volume_per_formula_unit_A3": {"r²SCAN+rVV10": 62.9, "PBEsol": 62.35, "LDA": 60.29}, "mean_polar_shift_of_Ti_along_a_b_c_A": {"r²SCAN+rVV10": [0.0, -0.063, 0.177], "PBEsol": [0.0, -0.072, 0.16], "LDA": [0.0, -0.053, 0.122]}, "polarisation_of_the_ions'_shifts_by_formal_charges_uC_per_cm2": {"r²SCAN+rVV10": 24.7, "PBEsol": 23.4, "LDA": 18.3}, "mean_angle_at_the_anions_that_join_octahedra_deg": {"r²SCAN+rVV10": 170.5, "PBEsol": 170.9, "LDA": 172.3}, "what_explains_them_in_r²SCAN+rVV10": {"by_element": {"Ba": {"mean_bond_A": 2.812, "shortest_bond_A": 2.712, "coordination": 11.3, "largest_shift_A": 0.18, "mean_PBEsol_born_charge_along_a_b_c_e": [2.69, 2.74, 2.81]}, "Na": {"mean_bond_A": 2.719, "shortest_bond_A": 2.563, "coordination": 10.0, "largest_shift_A": 0.25, "mean_PBEsol_born_charge_along_a_b_c_e": [1.09, 1.27, 1.14]}, "Ti": {"mean_bond_A": 1.923, "shortest_bond_A": 1.798, "coordination": 4.9, "largest_shift_A": 0.34, "mean_PBEsol_born_charge_along_a_b_c_e": [6.83, 5.79, 5.61]}, "O": {"largest_shift_A": 0.2, "mean_PBEsol_born_charge_along_a_b_c_e": [-3.17, -2.84, -2.78]}}, "framework's_bonds": {"ideal": 46, "lost": 0, "new": 0}, "cations_on_the_sites_beside_each_anion_vacancy": ["Ti Ti"], "valence_edge": {"over_the_mean_potential_at_the_oxygen_cores_eV": 122.38, "elements'_shares": {"O": 0.99}}, "conduction_edge": {"over_the_mean_potential_at_the_oxygen_cores_eV": 124.79, "elements'_shares": {"Ti": 0.94, "O": 0.05}}}, "changes": {"from": "perovskite BaTiO₃, stress-free", "1000 over the mean static permittivity": {"r²SCAN+rVV10": -12.6, "PBEsol": -11.7, "LDA": -5.1, "methods_agree_on_the_sign": "yes"}, "the permittivity between fields of ±1 MV/cm along the most polarisable axis": {"r²SCAN+rVV10": 95.6, "PBEsol": 92.6, "LDA": -93.0, "methods_agree_on_the_sign": "no"}, "the gap, in eV": {"r²SCAN+rVV10": -0.34, "PBEsol": -0.24, "LDA": -0.14, "HSE06": -0.32, "dielectric-dependent hybrid": -0.26, "methods_agree_on_the_sign": "yes"}}, "r²SCAN+rVV10_structure": {"cell_A": [[7.816, 0.0, 0.0], [0.0, 7.937, -0.015], [0.0, -0.015, 8.111]], "fractional_positions": {"Ba": "0.0044 0.9991 0.0098; 0.0042 0.4989 0.0136; 0.0055 0.4986 0.4980; 0.4956 0.9991 0.0098; 0.4958 0.4989 0.0136; 0.4945 0.4986 0.4980", "Na": "0.0254 0.9919 0.5067; 0.4746 0.9919 0.5067", "Ti": "0.2500 0.2392 0.2714; 0.2500 0.2307 0.7534; 0.2500 0.7544 0.2718; 0.2500 0.7484 0.7565; 0.7500 0.2310 0.2779; 0.7500 0.2677 0.7528; 0.7500 0.7541 0.2780; 0.7500 0.7332 0.7531", "O": "0.2500 0.2522 0.9824; 0.9986 0.2531 0.2470; 0.2500 0.0034 0.2460; 0.2500 0.2480 0.4940; 0.9923 0.2353 0.7377; 0.2500 0.0026 0.7449; 0.2500 0.7514 0.9847; 0.9996 0.7538 0.2478; 0.2500 0.5043 0.2518; 0.2500 0.7570 0.4935; 0.9925 0.7687 0.7383; 0.2500 0.5098 0.7413; 0.7500 0.2355 0.9750; 0.5014 0.2531 0.2470; 0.7500 0.0021 0.2444; 0.7500 0.2363 0.5010; 0.5077 0.2353 0.7377; 0.7500 0.7653 0.9751; 0.5004 0.7538 0.2478; 0.7500 0.5093 0.2545; 0.7500 0.7648 0.5014; 0.5075 0.7687 0.7383; 0.7500 0.5006 0.7472"}}, "notes_on_the_results": {"doubts": ["In PBEsol and the LDA a vibration that carries a dipole is so soft that the static permittivity along a (the most polarisable axis in PBEsol) is uncertain by more than 20%.", "In r²SCAN+rVV10, PBEsol and the LDA the cell is polar, so its permittivity may be a frozen ferroelectric's, and far from that at room temperature."]}, "run_times": ["a search with the learned potential PET-MAD (39 atoms): 227 s on 16 vCPUs (AMD EPYC).", "a search with the learned potential PET-MAD (39 atoms): 587 s on 32 vCPUs (AMD EPYC).", "PBEsol relaxation in VASP, 7 runs (39 atoms): 218 to 976 s each on 32 vCPUs (AMD EPYC, Intel Xeon).", "PBEsol forces on displaced atoms in VASP, 8 runs (39 atoms): 1,300 to 3,017 s each on 32 vCPUs (AMD EPYC, Intel Xeon).", "r²SCAN+rVV10 relaxation in VASP, 3 runs (39 atoms): 1,026 to 1,770 s each on 32 vCPUs (AMD EPYC).", "PBEsol permittivity and Born charges by perturbation theory in VASP, 2 runs (39 atoms): 1,322 to 2,426 s each on 32 vCPUs (AMD EPYC, Intel Xeon).", "r²SCAN+rVV10 forces on displaced atoms in VASP, 9 runs (39 atoms): 921 to 1,639 s each on 32 vCPUs (AMD EPYC).", "r²SCAN+rVV10 forces on a crystal that slides across the grid in VASP, 3 runs (39 atoms): 571 to 2,543 s each on 16 vCPUs (AMD EPYC, Intel Xeon).", "r²SCAN+rVV10 relaxation under constant forces in VASP, 4 runs (39 atoms): 1,281 to 2,268 s each on 32 vCPUs (AMD EPYC, Intel Xeon).", "r²SCAN+rVV10 levels on a fine mesh in VASP (39 atoms): 836 s on 32 vCPUs (AMD EPYC).", "PBEsol relaxation under constant forces in VASP (39 atoms): 1,135 s on 32 vCPUs (AMD EPYC).", "PBEsol levels on a fine mesh in VASP, 2 runs (39 atoms): 588 to 952 s each on 32 vCPUs (AMD EPYC).", "LDA relaxation in VASP (39 atoms): 829 s on 32 vCPUs (Intel Xeon).", "LDA forces on displaced atoms in VASP, 8 runs (39 atoms): 176 to 1,290 s each on 32 vCPUs (AMD EPYC, Intel Xeon).", "LDA permittivity and Born charges by perturbation theory in VASP (39 atoms): 1,781 s on 32 vCPUs (AMD EPYC).", "LDA relaxation under constant forces in VASP (39 atoms): 863 s on 32 vCPUs (AMD EPYC).", "LDA levels on a fine mesh in VASP (39 atoms): 510 s on 32 vCPUs (Intel Xeon).", "HSE06 single point in VASP (39 atoms): 830 s on 32 vCPUs (AMD EPYC).", "dielectric-dependent hybrid single point in VASP (39 atoms): 1,130 s on 32 vCPUs (AMD EPYC)."]}